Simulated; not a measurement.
{"molecule": "WO2(NEt2)2", "what": "The cross section and rate for the ionisation of bis(diethylamido)dioxotungsten by electrons, with its polarisability, in the gas", "formula": "C8H20N2O2W", "ligands": {"NEt2": "diethylamido"}, "about": "Each species is calculated as one molecule in vacuum, in its lowest form found. Molecules are chosen to fill series, and some have never been made.", "series": ["The ions of WO2X2, in the gas"], "method": {"structure": "The lowest form found of the neutral, a singlet, from starts that the learned potential OrbMol-v2 proposed. It was relaxed in ωB97X-D3(BJ), in PySCF.", "cross_section": "The binary-encounter-Bethe (BEB) model of Kim and Rudd (Phys. Rev. A 50, 3954), a formula with no fitted constant, on the binding and kinetic energies of Hartree–Fock orbitals from PySCF 2.15.1. Those are in def2-TZVP. The level with the largest share (99%) of the orbital that ωB97X-D3(BJ)'s ion lacks is moved to ωB97M-V's vertical ionisation energy, as is any that lies above that, and the others keep Hartree–Fock's energies, which are often too deep. The rates depend strongly on those levels, so they're rougher than the peak. It's the total over all the ions that a collision gives, but leaves out excitation followed by autoionisation. Orbitals of like energies are listed together. Atoms beyond Ne have that basis uncontracted, and SBKJC core potentials, after Huo and Kim (Chem. Phys. Lett. 319, 576). Ionisation from those cores is left out.", "on_G₀W₀'s_levels": "The same sum, on ωB97X-D3(BJ)'s orbitals in that basis, with their binding energies from PySCF's G₀W₀ (density-fitted, by analytic continuation), and with no level moved. Each estimates a band of the photoelectron spectrum, without spin–orbit coupling, though beyond about 20 eV a real band often breaks up into satellites. Levels that DFT puts deeper than 40 eV only keep DFT's energies, and are marked so. A level's make-up is Löwdin's, in the free atoms' orbitals.", "dipole_and_polarisability": "ωB97M-V without its VV10 term, in PySCF, with all electrons in x2c-TZVPPall and diffuse functions. The polarisability is the electronic part alone, from the dipole in small static fields."}, "checks_against_measurements": ["On 1 measured peak cross section of a transition metal's compound, BEB on Hartree–Fock's levels is off by 0.30 Å² (2.0%), but that is too few to judge. BEB on G₀W₀'s levels is off by 9.7%.", "The rates, and the cross sections away from the peak, aren't checked.", "On 23 measured first photoelectron bands of transition metals' compounds (mostly closed shells), G₀W₀ is off by a mean of 0.25 eV (2.6%) and at most 0.7 eV, which passes the limit of 5% that was set beforehand. Their deeper levels aren't checked.", "On 16 measured polarisabilities (of hydrides, halides, three metallocenes and OsO4), ωB97M-V is off by a mean of 0.31 Å³ (3.6%), which passes the limit of 6% that was set beforehand, as do its trends. It had no case like this one, so this counts as unchecked."], "doubts": ["Some of these results are doubtful; see the notes after them."], "vertical_ionisation_energy_eV": {"ωB97M-V": 8.19, "PBE0-D3(BJ)": 7.88, "r²SCAN-D4": 7.68, "B2GP-PLYP-D3(BJ)": 8.1}, "Hartree–Fock_orbitals_[binding_eV,kinetic_eV,electrons]": [[9.6, 47.2, 2, "moved to the ionisation energy"], [10.9, 44.5, 2], [12.1, 49.5, 2], [12.2, 61.0, 2], [12.9, 36.4, 2], [13.5, 34.7, 4], [13.5, 39.5, 2], [13.7, 48.0, 4], [14.4, 33.7, 8], [14.7, 30.9, 4], [14.9, 55.0, 2], [15.4, 44.4, 2], [15.8, 34.4, 4], [15.9, 30.9, 2], [16.0, 38.4, 2], [16.5, 29.5, 4], [17.9, 29.7, 4], [18.5, 27.5, 4], [21.8, 37.5, 4], [23.7, 35.2, 4], [26.5, 39.4, 4], [28.3, 36.4, 4], [32.7, 82.2, 2], [32.9, 46.7, 2], [32.9, 53.6, 2], [33.6, 71.8, 2], [56.5, 49.6, 6], [96.6, 36.8, 2], [306.1, 435.9, 16], [423.6, 601.9, 4], [559.0, 794.6, 4]], "BEB_cross_section_Å²": {"10 eV": 0.303, "12 eV": 0.722, "15 eV": 2.44, "20 eV": 8.61, "30 eV": 18.7, "50 eV": 27.9, "70 eV": 30.4, "100 eV": 30.3, "200 eV": 24.7, "500 eV": 14.8, "1000 eV": 9.07}, "its_peak": {"eV": 82, "Å²": 30.6}, "BEB_rate_coefficient_for_Maxwellian_electrons_m³_per_s": {"kT = 2 eV": {"value": 5.3e-16, "with_the_methods'_highest_and_lowest_ionisation_energies": [5.3e-16, 6.6e-16]}, "kT = 3 eV": {"value": 4.3e-15, "with_the_methods'_highest_and_lowest_ionisation_energies": [4.3e-15, 4.8e-15]}, "kT = 5 eV": {"value": 3.1e-14, "with_the_methods'_highest_and_lowest_ionisation_energies": [3.1e-14, 3.3e-14]}, "kT = 10 eV": {"value": 1.8e-13, "with_the_methods'_highest_and_lowest_ionisation_energies": [1.8e-13, 1.9e-13]}}, "on_G₀W₀'s_levels": {"G₀W₀_levels_[binding_eV,kinetic_eV,electrons,make-up]": [[8.4, 49.2, 2, "71% N 2p"], [9.5, 47.3, 2, "47% N 2p, 22% O 2p"], [10.3, 64.2, 2, "96% O 2p"], [10.7, 51.6, 2, "53% O 2p, 20% N 2p"], [11.8, 55.0, 2, "58% O 2p"], [11.9, 38.0, 2, "35% C 2p, 32% H 1s"], [12.4, 40.9, 2, "31% O 2p, 27% C 2p"], [12.4, 43.3, 2, "29% C 2p, 28% O 2p"], [12.5, 35.2, 4, "42% C 2p, 36% H 1s"], [12.8, 47.0, 2, "32% O 2p, 28% C 2p"], [13.2, 43.9, 2, "32% C 2p, 29% O 2p"], [13.3, 34.8, 6, "57% C 2p, 24% H 1s"], [13.4, 47.7, 2, "43% O 2p, 24% C 2p"], [13.6, 33.7, 2, "47% C 2p, 30% H 1s"], [13.7, 30.1, 2, "54% C 2p, 35% H 1s"], [14.4, 34.4, 4, "55% C 2p"], [14.7, 32.0, 4, "52% C 2p, 24% H 1s"], [15.1, 29.9, 4, "60% C 2p, 21% H 1s"], [16.3, 30.3, 4, "52% C 2p, 22% N 2p"], [16.8, 27.7, 4, "54% C 2p, 22% H 1s"], [19.3, 38.4, 4, "30% H 1s, 26% C 2p"], [21.1, 36.2, 4, "36% C 2s, 30% H 1s"], [23.1, 40.5, 4, "42% C 2s, 26% H 1s"], [24.7, 37.5, 4, "58% C 2s, 25% H 1s"], [26.8, 83.8, 2, "83% O 2s"], [27.3, 75.2, 2, "65% O 2s"], [27.7, 47.1, 2, "40% N 2s, 30% C 2s"], [27.9, 51.9, 2, "33% N 2s, 23% C 2s"], [50.4, 49.5, 6, "95% W 5p", "DFT's"], [85.9, 37.2, 2, "96% W 5s", "DFT's"], [280.1, 435.5, 16, "99% C 1s", "DFT's"], [392.4, 601.4, 4, "100% N 1s", "DFT's"], [522.5, 793.9, 4, "100% O 1s", "DFT's"]], "BEB_cross_section_Å²": {"10 eV": 0.299, "12 eV": 1.1, "15 eV": 4.35, "20 eV": 12.2, "30 eV": 23.7, "50 eV": 33.5, "70 eV": 35.8, "100 eV": 35.2, "200 eV": 28.3, "500 eV": 16.8, "1000 eV": 10.2}, "its_peak": {"eV": 77, "Å²": 36.0}, "BEB_rate_coefficient_for_Maxwellian_electrons_m³_per_s": {"kT = 2 eV": 7.8e-16, "kT = 3 eV": 6.4e-15, "kT = 5 eV": 4.4e-14, "kT = 10 eV": 2.4e-13}, "agreement": "Its first level, at 8.38 eV, is 2% above ωB97M-V's vertical ionisation energy. Its peak is 17% above that on Hartree–Fock's levels, and its rate at kT = 3 eV is 48% above theirs."}, "in_ωB97M-V": {"dipole_moment_D": 5.13, "mean_polarisability_Å³": 24.2}, "atoms_in_ωB97X-D3(BJ)_Å": "W 0.000 0.000 0.000; O -0.256 1.531 -0.734; O 1.641 -0.487 0.136; C 0.370 -2.961 -2.423; C -0.428 -2.723 -1.145; N -0.919 -1.346 -1.043; C -2.186 -1.067 -1.721; C -3.398 -1.409 -0.856; H -0.232 -2.736 -3.317; H 1.260 -2.314 -2.435; H 0.700 -4.010 -2.489; H -1.287 -3.415 -1.084; H 0.206 -2.943 -0.271; H -2.219 -1.633 -2.669; H -2.208 -0.001 -1.995; H -3.392 -2.470 -0.561; H -3.397 -0.805 0.065; H -4.336 -1.211 -1.398; C -1.282 2.256 2.840; C -1.829 1.023 2.128; N -0.772 0.071 1.774; C -0.383 -0.873 2.822; C -1.285 -2.105 2.862; H -0.590 2.797 2.178; H -2.099 2.940 3.123; H -0.737 1.980 3.757; H -2.354 1.332 1.211; H -2.578 0.508 2.755; H -0.399 -0.354 3.797; H 0.661 -1.177 2.649; H -1.229 -2.655 1.910; H -0.984 -2.787 3.674; H -2.338 -1.825 3.026", "notes_on_the_results": {"doubts": ["In the reference determinant of B2GP-PLYP-D3(BJ), WO2(NEt2)2⁺ at the neutral's structure is a mixture of spins (⟨S²⟩ is 0.93, against 0.75 for a pure doublet), which makes B2GP-PLYP-D3(BJ) less sure."]}, "run_times": ["ωB97X-D3(BJ) relaxations of a neutral species, with its vibrations, and its single points in four functionals and with spin–orbit coupling, and its ions at that structure, its Hartree–Fock orbitals and its dipole in small fields, in PySCF (33 atoms): 4,063 s on 16 vCPUs (AMD EPYC).", "ωB97X-D3(BJ) single points of a neutral and its cation, with the neutral's Hartree–Fock orbitals and G0W0 levels, in PySCF (33 atoms): 562 s on 32 vCPUs (AMD EPYC)."]}